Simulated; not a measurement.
{"formula": "Sr4SbAsI2", "space_group": "P2/m", "property": "electric field gradients and quadrupole couplings", "method": {"name": "r²SCAN+rVV10", "program": "dft", "known_error": "In our tests on 74 crystals, 83 quadrupole couplings of various elements lay typically 10% from the measured ones, and within 25% four times in five, though small ones can be far off."}, "notes": ["The gradients are for atoms at rest. Vzz is the tensor's principal value of largest size. A coupling is the size of eQVzz/h, for the isotope's tabulated quadrupole moment Q (Stone, IAEA, INDC(NDS)-0833, 2021). A site's number counts its element's sites in the structure's order.", "Spin–orbit coupling is left out, which can move the gradients at and beside Sb and I. In our tests it moved some heavy elements' by next to nothing, and Bi's in Bi₂Se₃ by over half.", "The remaining notes are on the crystal's structure and ground state.", "The gap in r²SCAN+rVV10 is typically 20 to 30% too narrow, by our tests."], "caution": "Some of these results are doubtful; see the notes after them.", "structure": {"cell": {"a": 8.167, "b": 4.705, "c": 8.244, "beta": 109.28}, "sites": [["Sr", "2m", 0.2744, 0, 0.796], ["Sr", "2n", 0.2466, 0.5, 0.208], ["Sb", "1a", 0, 0, 0], ["As", "1e", 0.5, 0.5, 0], ["I", "1f", 0, 0.5, 0.5], ["I", "1g", 0.5, 0, 0.5]], "relaxed_in": "r²SCAN+rVV10", "starting_structure": "a calculated one from the Alexandria database"}, "values": {"sites": {"Sr1": {"Vzz_1e21_V_per_m2": 3.28, "asymmetry": 0.15, "isotope": "87Sr", "quadrupole_coupling_size_MHz": 24.2, "highest_NQR_line_MHz": 4.02}, "Sr2": {"Vzz_1e21_V_per_m2": 3.25, "asymmetry": 0.13, "isotope": "87Sr", "quadrupole_coupling_size_MHz": 24.0, "highest_NQR_line_MHz": 3.99}, "Sb": {"Vzz_1e21_V_per_m2": 5.31, "asymmetry": 0.58, "isotope": "121Sb", "quadrupole_coupling_size_MHz": 69.8, "highest_NQR_line_MHz": 19.8}, "As": {"Vzz_1e21_V_per_m2": 3.83, "asymmetry": 0.54, "isotope": "75As", "quadrupole_coupling_size_MHz": 28.8, "highest_NQR_line_MHz": 15.1}, "I1": {"Vzz_1e21_V_per_m2": -4.07, "asymmetry": 0.93, "Vzz_axis": "at 57° to its shortest bond (to Sr)", "isotope": "127I", "quadrupole_coupling_size_MHz": 67.7, "highest_NQR_line_MHz": 18.1}, "I2": {"Vzz_1e21_V_per_m2": -2.58, "asymmetry": 0.8, "Vzz_axis": "at 43° to its shortest bond (to Sr)", "isotope": "127I", "quadrupole_coupling_size_MHz": 42.9, "highest_NQR_line_MHz": 11.7}}}, "ground_state": {"method": "r²SCAN+rVV10", "program": "dft", "energy_above_hull_meV_per_atom": 13, "magnetic_order": "none"}, "notes_on_the_results": {"notes": ["By Löwdin's projections, I1's p orbital along the axis of Vzz holds 1.77 electrons, and the two across it 1.78 each on average; I2's p orbital along the axis of Vzz holds 1.77 electrons, and the two across it 1.77 each on average. These counts move charge from anions to cations, so they compare only between sites with like neighbours, and to about 0.03 electron. In our tests an imbalance of under 0.2 electron followed the gradient poorly.", "Where the asymmetry is near 1, Vzz's sign and axis say little."]}, "run_times": {"this_property": ["r²SCAN+rVV10 single point with electric field gradients (8 atoms, 120 k-points): 28 s on 4 vCPUs (Intel Xeon).", "r²SCAN+rVV10 single point (8 atoms, 120 k-points): 42 s on 4 vCPUs (Intel Xeon).", "Together these used 4.7 vCPU-minutes."]}}